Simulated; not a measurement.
{"formula": "NaAg2NiCl6", "space_group": "P1", "property": "Bader charges", "method": {"name": "r²SCAN+U (U = 2.4 eV on Ni), with Bader's analysis of the density", "program": "our DFT code", "known_error": "In our tests on over 100 crystals, our DFT code's and VASP's mean charges of an element differed by 0.01 e in the median, and by about 0.3 e at most, in perchlorates, where our DFT code's match a calculation with all the electrons."}, "notes": ["Sites are numbered by element in the order of the structure's list, and are given only where an element's atoms differ by 0.05 e or more.", "A Bader charge is not an oxidation state: in a salt it's usually smaller, and in an alloy it also counts how the atoms share the space.", "Our own script averages the atoms' charges, and gives any maximum of the density on a bond between two like atoms of a non-metal or metalloid to those atoms.", "The remaining notes are on the crystal's structure and ground state.", "In our tests on five chlorides and bromides, the gap in r²SCAN with a U was up to 1.5 eV too narrow.", "r²SCAN+U can choose the wrong magnetic order, or give one to a crystal that really has none."], "values": {"mean_charges_e": {"Na": 0.89, "Ag": 0.75, "Ni": 1.2, "Cl": -0.6}, "charges_of_unlike_sites_e": {"Ag1": 0.79, "Ag2": 0.71, "Cl1": -0.59, "Cl2": -0.57, "Cl3": -0.58, "Cl4": -0.62, "Cl5": -0.63, "Cl6": -0.59}, "mean_basin_volumes_Å3": {"Na": 9.3, "Ag": 18.1, "Ni": 10.4, "Cl": 27.9}}, "structure": {"cell": {"a": 6.46, "b": 6.47, "c": 7.028, "alpha": 63.62, "beta": 64.89, "gamma": 62.3}, "sites": [["Na", "1a", 0, 0, 0], ["Ag", "1a", 0.1856, 0.187, 0.437], ["Ag", "1a", 0.694, 0.7074, 0.894], ["Ni", "1a", 0.5099, 0.5152, 0.4646], ["Cl", "1a", 0.1344, 0.7666, 0.6738], ["Cl", "1a", 0.3022, 0.5674, 0.2175], ["Cl", "1a", 0.4073, 0.1429, 0.6874], ["Cl", "1a", 0.5898, 0.8846, 0.2072], ["Cl", "1a", 0.7387, 0.4281, 0.7017], ["Cl", "1a", 0.8891, 0.2974, 0.2325]], "relaxed_in": "r²SCAN+U (U = 2.4 eV on Ni)", "starting_structure": "a calculated one from the Alexandria database"}, "ground_state": {"method": "r²SCAN+U", "program": "our DFT code", "energy_above_hull_meV_per_atom": 40, "magnetic_order": "antiferromagnetic"}, "run_times": {"this_property": ["Our DFT code, r²SCAN+U single point with Bader charges (20 atoms, 240 k-points, spin-polarised): 4.0 min on 16 vCPUs (Intel Xeon)."]}}